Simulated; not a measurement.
{"material": "amorphous Nb₀.₆Be₀.₄O₁.₆₃N₀.₁₈ on GaN", "family": "amorphous insulators on GaN and silicon carbide", "design": {"channel": "GaN", "host": "Nb", "guest": "Be", "share": 0.4, "nitrogen": 0.1}, "what": "one cell of amorphous Nb₀.₆Be₀.₄O₁.₆₃N₀.₁₈", "formula": "Be16Nb24N8O64", "method": "Quenched from the melt with the learned potential PET-MAD, which also gave the vibrations, and relaxed with its cell in r²SCAN (our DFT code). The gap with vibrations is from one snapshot, so its difference from the gap at rest is noisy. A gap is at Γ. It passes over one filled level for every 20 anions, and up to as many empty ones that are spread over fewer than ten atoms. The optical permittivity is from r²SCAN in VASP.", "check_against_measurements": {"summary": "Barriers for holes were compared with 18 photoemission values from three groups, mostly of simple oxides on GaN. A change of insulator within one group's values was 0.63 eV off, against 1.03 eV for predicting no change, but among the metal oxides alone it was hardly better than predicting no change. Barriers for electrons failed the same check (1.6 eV off, no better than no change), and oxynitrides, the interface's own dipole and the other properties are unchecked.", "properties": {"barrier for holes": {"bar": "missed, with an error in a change of 0.63 eV, where 0.5 was allowed and predicting no change gives 1.03", "least_change_taken_as_resolved": "0.65 eV"}}, "failed": {"barrier for electrons": "an error in a change of 1.63 eV, against a bar of 0.50 and 1.60 for predicting no change"}}, "known_limit": "Against 12 measured cases on GaN and SiC, ten of this method's conduction edges were within about 0.8 eV, as often high as low. MgO's was about 3 eV too low, and that of an oxide of Al and Ti 1.5 eV too high. So a change in the barrier for electrons between insulators was no better than predicting none.", "caveats": ["By our own rule, a cell is partly crystallised if its cations' strongest Bragg peak is over half a perfect crystal's. Glassy ones have 0.15 to 0.4 of it, and some lie between.", "The hybrid's gaps of these glasses can miss those of real films by about 2 eV either way. Silica's is 9.9 eV against a measured 8.9 (Afanas'ev and Stesmans, 2000), and MgO's barriers on GaN are 2.3 eV for holes and 0.1 for electrons, against a measured 1.2 and 2.8 (Supardan and colleagues, 2019)."], "quench_ps": 14.1, "partly_crystallised": false, "gap_ev": {"r2scan": 2.85, "hse06": 3.734, "dielectric_dependent_pbe0": 4.648, "dielectric_dependent_pbe0_with_vibrations": 4.758}, "cations": {"Be": {"anions_around": 3.625, "median_bond_angstrom": 1.624}, "Nb": {"anions_around": 4.958, "median_bond_angstrom": 1.922}}, "largest_force_left_ev_angstrom": 0.054, "structure_from_learned_potential": {"lattice_angstrom": [[11.791, 0.0, 0.0], [0.0, 11.791, 0.0], [0.0, 0.0, 11.791]], "sites_fractional": [["O", 0.4864, 0.5753, 0.6053], ["O", 0.2438, 0.392, 0.9837], ["O", 0.8059, 0.519, 0.1289], ["Nb", 0.8932, 0.3933, 0.0754], ["O", 0.5934, 0.565, 0.2506], ["Nb", 0.8391, 0.0362, 0.6854], ["Nb", 0.5754, 0.299, 0.8045], ["O", 0.3172, 0.624, 0.7867], ["Nb", 0.9766, 0.786, 0.8548], ["O", 0.8771, 0.7714, 0.4307], ["O", 0.7861, 0.0699, 0.8472], ["O", 0.5841, 0.722, 0.4282], ["N", 0.3709, 0.1692, 0.998], ["O", 0.7657, 0.9153, 0.0618], ["O", 0.0222, 0.4573, 0.0123], ["Nb", 0.2529, 0.4855, 0.3011], ["Be", 0.8162, 0.6461, 0.0647], ["Nb", 0.8995, 0.8813, 0.1324], ["O", 0.0524, 0.1644, 0.3467], ["Nb", 0.105, 0.3845, 0.708], ["O", 0.7023, 0.7021, 0.0099], ["Be", 0.4708, 0.5423, 0.2402], ["Be", 0.0745, 0.1106, 0.6994], ["Nb", 0.4907, 0.9723, 0.7241], ["O", 0.6186, 0.8209, 0.1957], ["O", 0.7655, 0.5879, 0.3478], ["O", 0.9454, 0.1378, 0.6547], ["O", 0.9529, 0.3789, 0.7763], ["Be", 0.1638, 0.4929, 0.0348], ["O", 0.314, 0.2473, 0.4818], ["N", 0.9989, 0.8772, 0.9981], ["O", 0.7356, 0.7092, 0.6006], ["Be", 0.6096, 0.662, 0.9257], ["O", 0.7033, 0.3713, 0.2661], ["N", 0.0587, 0.7323, 0.5714], ["O", 0.2205, 0.6118, 0.9841], ["Nb", 0.141, 0.8857, 0.54], ["O", 0.8689, 0.7341, 0.1638], ["Be", 0.3254, 0.9153, 0.9363], ["N", 0.9135, 0.6545, 0.7373], ["O", 0.4024, 0.443, 0.2944], ["Be", 0.7496, 0.0351, 0.479], ["N", 0.9053, 0.8778, 0.7291], ["O", 0.4472, 0.07, 0.5948], ["O", 0.2681, 0.4227, 0.679], ["Nb", 0.8878, 0.7689, 0.6055], ["Nb", 0.0792, 0.0292, 0.9706], ["Be", 0.6435, 0.6295, 0.3521], ["Be", 0.8707, 0.6554, 0.367], ["N", 0.8437, 0.2649, 0.9692], ["O", 0.93, 0.297, 0.1943], ["O", 0.4957, 0.6181, 0.9765], ["Nb", 0.9435, 0.5418, 0.8476], ["O", 0.5031, 0.84, 0.6292], ["Nb", 0.4544, 0.216, 0.5392], ["Nb", 0.3927, 0.5079, 0.7208], ["O", 0.923, 0.6611, 0.9614], ["O", 0.1767, 0.4937, 0.1687], ["O", 0.8575, 0.9498, 0.5271], ["O", 0.2216, 0.976, 0.9825], ["O", 0.1733, 0.3752, 0.3788], ["O", 0.378, 0.6278, 0.1905], ["O", 0.4843, 0.3157, 0.6567], ["O", 0.1107, 0.1852, 0.0183], ["Nb", 0.583, 0.7021, 0.638], ["Be", 0.8313, 0.3461, 0.8447], ["O", 0.2282, 0.6045, 0.4151], ["O", 0.9882, 0.5908, 0.3766], ["O", 0.3717, 0.8204, 0.0111], ["O", 0.9034, 0.9648, 0.2789], ["O", 0.7589, 0.153, 0.1692], ["Nb", 0.6607, 0.2304, 0.2978], ["O", 0.6151, 0.9333, 0.8073], ["Be", 0.6828, 0.8082, 0.0841], ["O", 0.5996, 0.6779, 0.7893], ["Nb", 0.5741, 0.8589, 0.3399], ["O", 0.4877, 0.4408, 0.826], ["O", 0.1223, 0.7489, 0.8276], ["Nb", 0.2486, 0.2537, 0.0503], ["O", 0.9408, 0.0673, 0.0846], ["O", 0.2668, 0.0628, 0.3665], ["O", 0.0558, 0.9152, 0.4178], ["O", 0.5721, 0.2361, 0.439], ["Nb", 0.0883, 0.5941, 0.49], ["O", 0.2857, 0.8726, 0.4879], ["N", 0.8006, 0.1521, 0.3847], ["Be", 0.7192, 0.509, 0.2448], ["O", 0.7106, 0.0753, 0.6061], ["Nb", 0.5209, 0.1787, 0.0514], ["O", 0.0479, 0.0547, 0.8255], ["O", 0.1337, 0.0098, 0.6313], ["O", 0.8144, 0.4676, 0.9078], ["O", 0.5818, 0.3021, 0.9671], ["O", 0.1107, 0.5226, 0.8112], ["Nb", 0.3648, 0.6687, 0.0385], ["Be", 0.3289, 0.9504, 0.392], ["Nb", 0.8027, 0.1204, 0.0116], ["Be", 0.6492, 0.0493, 0.8603], ["O", 0.0596, 0.4565, 0.5736], ["Be", 0.9206, 0.8997, 0.4096], ["O", 0.721, 0.3197, 0.7688], ["O", 0.6336, 0.0746, 0.9938], ["O", 0.6606, 0.9718, 0.402], ["O", 0.2573, 0.2485, 0.213], ["O", 0.4315, 0.9143, 0.325], ["Nb", 0.9053, 0.1401, 0.2737], ["Be", 0.1946, 0.6295, 0.8488], ["O", 0.3727, 0.9468, 0.8174], ["N", 0.5322, 0.1961, 0.2055], ["Nb", 0.2063, 0.2054, 0.3561], ["O", 0.5549, 0.136, 0.7949], ["O", 0.1331, 0.2344, 0.7075]]}, "structure_after_r2scan": {"lattice_angstrom": [[11.99, -0.087, 0.046], [-0.087, 11.913, 0.324], [0.046, 0.324, 11.433]], "sites_fractional": [["O", 0.4913, 0.5705, 0.6094], ["O", 0.2349, 0.385, 0.9752], ["O", 0.8085, 0.5223, 0.1336], ["Nb", 0.8901, 0.3981, 0.0786], ["O", 0.5923, 0.559, 0.2563], ["Nb", 0.8359, 0.0275, 0.6959], ["Nb", 0.5733, 0.3041, 0.8129], ["O", 0.3157, 0.6188, 0.7769], ["Nb", 0.9811, 0.7848, 0.8587], ["O", 0.8739, 0.7757, 0.4198], ["O", 0.784, 0.0791, 0.8503], ["O", 0.5869, 0.717, 0.4272], ["N", 0.3786, 0.1734, 0.005], ["O", 0.773, 0.9101, 0.0573], ["O", 0.0221, 0.4605, 0.0171], ["Nb", 0.2544, 0.4771, 0.3092], ["Be", 0.8185, 0.6486, 0.0699], ["Nb", 0.9023, 0.8829, 0.1337], ["O", 0.0518, 0.1605, 0.3554], ["Nb", 0.0978, 0.3932, 0.6958], ["O", 0.7046, 0.7029, 0.0155], ["Be", 0.4701, 0.5394, 0.2513], ["Be", 0.0555, 0.1186, 0.6814], ["Nb", 0.5192, 0.9659, 0.7157], ["O", 0.6108, 0.827, 0.1895], ["O", 0.7661, 0.5915, 0.3457], ["O", 0.927, 0.1335, 0.6344], ["O", 0.9475, 0.3906, 0.7734], ["Be", 0.1662, 0.4855, 0.0332], ["O", 0.3203, 0.2386, 0.4841], ["N", 0.0072, 0.8763, 0.0015], ["O", 0.7435, 0.6924, 0.5956], ["Be", 0.6124, 0.6647, 0.9307], ["O", 0.7072, 0.3692, 0.265], ["N", 0.0516, 0.7411, 0.5645], ["O", 0.2238, 0.6041, 0.9799], ["Nb", 0.1322, 0.8952, 0.5347], ["O", 0.8689, 0.7342, 0.1814], ["Be", 0.3238, 0.9091, 0.9128], ["N", 0.9158, 0.6588, 0.7397], ["O", 0.4027, 0.4395, 0.3131], ["Be", 0.7477, 0.0204, 0.4826], ["N", 0.903, 0.8754, 0.7331], ["O", 0.4604, 0.0762, 0.5976], ["O", 0.2601, 0.4217, 0.6737], ["Nb", 0.8847, 0.7719, 0.5976], ["Nb", 0.0813, 0.0282, 0.9574], ["Be", 0.6455, 0.627, 0.3521], ["Be", 0.8673, 0.6724, 0.3334], ["N", 0.8463, 0.2712, 0.9719], ["O", 0.928, 0.2956, 0.2002], ["O", 0.4937, 0.6306, 0.9776], ["Nb", 0.9485, 0.5431, 0.8491], ["O", 0.5328, 0.8388, 0.621], ["Nb", 0.4592, 0.2239, 0.545], ["Nb", 0.3875, 0.5003, 0.7208], ["O", 0.9248, 0.6627, 0.9682], ["O", 0.1849, 0.4818, 0.1697], ["O", 0.858, 0.9417, 0.5248], ["O", 0.2182, 0.9766, 0.9277], ["O", 0.175, 0.365, 0.3926], ["O", 0.3771, 0.6215, 0.1962], ["O", 0.4771, 0.3225, 0.6647], ["O", 0.1271, 0.165, 0.0284], ["Nb", 0.5929, 0.6931, 0.6337], ["Be", 0.8273, 0.3559, 0.8455], ["O", 0.223, 0.6015, 0.4089], ["O", 0.9889, 0.6116, 0.3522], ["O", 0.3515, 0.8188, 0.0087], ["O", 0.8969, 0.9703, 0.2756], ["O", 0.7629, 0.1525, 0.1769], ["Nb", 0.6659, 0.2283, 0.3062], ["O", 0.6226, 0.9365, 0.8286], ["Be", 0.684, 0.8097, 0.0821], ["O", 0.6101, 0.6745, 0.7907], ["Nb", 0.572, 0.8583, 0.3395], ["O", 0.4725, 0.4348, 0.8397], ["O", 0.1226, 0.7468, 0.8239], ["Nb", 0.2537, 0.2501, 0.0541], ["O", 0.9422, 0.063, 0.0743], ["O", 0.2634, 0.0581, 0.3725], ["O", 0.0546, 0.9179, 0.4017], ["O", 0.5842, 0.2468, 0.4523], ["Nb", 0.0798, 0.6109, 0.4738], ["O", 0.2772, 0.8693, 0.4966], ["N", 0.801, 0.1481, 0.399], ["Be", 0.7189, 0.5084, 0.2492], ["O", 0.6995, 0.0374, 0.6163], ["Nb", 0.5259, 0.175, 0.0625], ["O", 0.0249, 0.0662, 0.8167], ["O", 0.1194, 0.0223, 0.6174], ["O", 0.817, 0.471, 0.9151], ["O", 0.5892, 0.3033, 0.9801], ["O", 0.1099, 0.5253, 0.8033], ["Nb", 0.3606, 0.6677, 0.0389], ["Be", 0.3289, 0.949, 0.4001], ["Nb", 0.8064, 0.126, 0.0155], ["Be", 0.6499, 0.0557, 0.8718], ["O", 0.0481, 0.4722, 0.5609], ["Be", 0.9196, 0.9017, 0.4022], ["O", 0.7145, 0.3382, 0.7718], ["O", 0.6382, 0.0753, 0.0078], ["O", 0.6625, 0.9657, 0.398], ["O", 0.2595, 0.2516, 0.2211], ["O", 0.432, 0.9144, 0.3354], ["Nb", 0.9054, 0.1419, 0.2853], ["Be", 0.195, 0.6276, 0.841], ["O", 0.3947, 0.9329, 0.8003], ["N", 0.5359, 0.1884, 0.2217], ["Nb", 0.2045, 0.1994, 0.3676], ["O", 0.5643, 0.1439, 0.8022], ["O", 0.108, 0.2435, 0.6852]]}, "run_times": ["r²SCAN and HSE06 on the channel's crystal in our DFT code (4 atoms): 11 s on 16 vCPUs (Intel Xeon).", "melt, quench and vibrations of the glass with PET-MAD, 6 runs (112 atoms): 2,159 to 2,585 s each on 4 vCPUs (AMD EPYC).", "r²SCAN relaxation of the glass in our DFT code, 6 runs (112 atoms): 239 to 349 s each on 16 vCPUs (Intel Xeon).", "levels of the glass in our DFT code, once with HSE06 and twice with dielectric-dependent PBE0, 6 runs (112 atoms): 391 to 538 s each on 16 vCPUs (Intel Xeon).", "melt and quench of the insulator on the channel with PET-MAD, 10 runs (289 atoms): 562 to 2,590 s each on 16 vCPUs (AMD EPYC, Intel Xeon).", "r²SCAN relaxation of the stack in our DFT code, 10 runs (379 atoms): 465 to 917 s each on 16 vCPUs (Intel Xeon)."]}